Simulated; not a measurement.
{"formula": "C8H7BrN4", "space_group": "Pca2_1", "property": "refractive index and optical absorption", "method": {"name": "r²SCAN+rVV10 by independent particles, moved to HSE06's gap, without excitons, local fields, phonons or spin–orbit coupling", "program": "dft", "known_error": "In our tests on three crystals of molecules or rare-gas atoms the refractive index was 6 to 9% too high, partly because their relaxed cells are denser than the measured ones."}, "notes": ["Local fields, which are strong in a molecule or a molecular ion, would lower the index most along its bonds, and can halve the birefringence.", "The onsets rest on HSE06's gap, which is too narrow in such crystals, and leave out excitons, which lower a real edge and so take back much of that error, or reverse it. In our two tests, that gap lay 0.3 and 0.4 eV above the measured edge of absorption.", "The remaining notes are on the crystal's structure and ground state.", "In a crystal of molecules, the gap in r²SCAN+rVV10 was typically 35 to 45% narrower than by G₀W₀ in our tests."], "structure": {"cell": {"a": 5.984, "b": 6.655, "c": 21.405}, "sites": [["C", "4a", -0.0028, 0.2485, 0], ["C", "4a", 0.0261, 0.1896, 0.1743], ["C", "4a", 0.0518, 0.8208, 0.6132], ["C", "4a", 0.0824, 0.2426, 0.0636], ["C", "4a", 0.1072, 0.7994, 0.8807], ["C", "4a", 0.1221, 0.3222, 0.6363], ["C", "4a", 0.2011, 0.311, 0.5756], ["C", "4a", 0.2399, 0.2632, 0.1851], ["H", "4a", 0.0444, 0.6221, 0.1457], ["H", "4a", 0.0458, 0.2426, 0.4049], ["H", "4a", 0.0793, 0.8571, 0.7128], ["H", "4a", 0.0944, 0.3552, 0.5371], ["H", "4a", 0.1314, 0.7046, 0.8399], ["H", "4a", 0.1031, 0.9572, 0.8668], ["H", "4a", 0.2188, 0.8762, 0.604], ["N", "4a", -0.0168, 0.3155, 0.9027], ["N", "4a", 0.1145, 0.3257, 0.9515], ["N", "4a", 0.2056, 0.7652, 0.4222], ["N", "4a", 0.2069, 0.8098, 0.4823], ["Br", "4a", 0.1506, 0.2861, 0.7681]], "relaxed_in": "r²SCAN+rVV10", "starting_structure": "a measured one from the Crystallography Open Database"}, "values": {"refractive_index_at_long_wavelengths": 1.83, "electronic_permittivity": 3.34, "refractive_index_at_589_nm": 1.88, "refractive_index_at_589_nm_by_polarisation": {"along a": 1.9, "along b": 1.6, "along c": 2.11}, "birefringence_at_long_wavelengths": 0.441, "birefringence_at_589_nm": 0.508, "abbe_number": 19, "onset_of_direct_absorption_at_1_per_μm_eV": 4.45, "onset_above_band_gap_eV": 0.0, "onset_of_direct_absorption_at_10_per_μm_eV": 4.5, "direct_absorption_at_589_nm_per_μm": 0, "efficiency_of_an_ideal_solar_cell_0.5_μm_thick_by_direct_absorption_percent": 0.0}, "ground_state": {"method": "r²SCAN+rVV10", "program": "dft", "energy_above_hull_meV_per_atom": 332, "magnetic_order": "none"}, "notes_on_the_results": {"notes": ["Every transition is moved up by 0.75 eV, which makes the least direct gap 4.45 eV, as in HSE06. That is also its band gap.", "The transition across r²SCAN+rVV10's least direct gap, at Γ, is weak: its Kane energy 2|p|²/m is 0.95 eV, as a mean over polarisations (0.00 along a, 0.00 along b and 2.9 along c). The first transition at that point whose mean Kane energy is 1 eV or more lies 0.11 eV higher. But absorption is strong just above that gap, so the transition across the least direct gap doesn't describe the edge.", "Some polarisation reaches 1 per μm at 4.45 eV, and at 4.57 eV all of them do, a spread of 0.12 eV. By axis, it is first reached at 4.45 eV along a, 4.57 eV along b and 4.45 eV along c.", "Up to 11 eV, the mean ε₂, smoothed by 0.1 eV, has 6 peaks, of which the lowest in energy and the most prominent are 6.9 at 4.7 eV, 3.6 at 5.5 eV, 2.4 at 8.1 eV and 3.4 at 9.5 eV.", "The remaining notes are on the crystal's structure and ground state.", "Its volume ends 7% smaller than in the measured structure from which it began. The calculation leaves out thermal and zero-point expansion."]}, "run_times": {"this_property": ["HSE06 single point with band energies (80 atoms, 12 k-points, bands at 7 k-points): 2.6 min on 32 vCPUs (Intel Xeon).", "r²SCAN+rVV10 single point with independent-particle optics (80 atoms, 24 k-points, 12-point k-mesh for the optics, 333 bands, k·p interpolation between the k-points): 55 s on 16 vCPUs (Intel Xeon).", "r²SCAN+rVV10 single point with independent-particle optics (80 atoms, 24 k-points, 1 k-point for the optics, 123 empty bands): 58 s on 16 vCPUs (Intel Xeon).", "Together these used 1.9 vCPU-hours."]}}